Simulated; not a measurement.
{"conductor": "Cu (fcc)", "boundary": "Σ17 (410)[001] symmetric tilt boundary", "disorientation_deg": 28.1, "guest": "W", "series": ["The resistance that guests add to the Σ17 (410)[001] symmetric tilt boundary of Cu (fcc)", "The resistance that W adds to conductors' grain boundaries"], "method": "Landauer transmission at zero bias between two semi-infinite perfect crystals, from plane-wave PAW DFT in our DFT code, in r²SCAN, PBEsol and LAK (the meta-GGA of Lebeda, Aschebrock and Kümmel), all on one structure. The junction's potential comes from a slab of 111 atoms, with about 15 Å or more of each crystal, k-points that span 38 Å or more, a Gaussian smearing of 0.1 eV and no search for lower electronic states. Each crystal's potential comes from a bulk run of its own. The plane waves fade out smoothly around 450 eV in r²SCAN, 360 eV in PBEsol and 570 eV in LAK. The conductance per area, G, is averaged over the electrons' energies at 300 K, with the atoms at rest, and is summed over 759 inequivalent k-points in r²SCAN, which the program refined. With G₁ and G₂ the perfect crystals' ballistic conductances, the specific resistance is 1/G − (1/G₁ + 1/G₂)/2, a formula that takes the arriving electrons' directions to be randomised. 1 fΩ m² is 10⁻¹⁵ Ω m². Those sizes and methods are of the cell with 3.79 guests per nm². The clean boundary has the same cutoffs, in its own repeat.", "structure_found_by": "The clean boundary is flat, ordered and at 0 K. 1,750 trials on interatomic potentials, ranked by the learned potential PET-MAD, proposed its forms. r²SCAN relaxed the best in a periodic bicrystal, whose boundaries are about 12 Å apart, and this is the lowest that ended soundly, or the simplest that ties with it. It was then set between two perfect crystals at r²SCAN's lattice, which were held at the offset of that bicrystal's grains, and r²SCAN relaxed the 18 Å between them again, in a slab with about 7 Å or more of each. At 1.26 guests per nm², a learned potential proposed the guest's sites, r²SCAN relaxed 7 of them, and the lowest sound one was taken. Each denser cell starts from that site in a smaller repeat, with no new search, so it needn't be the lowest form at its coverage, and whether it would form wasn't calculated. Every cell was relaxed as a bicrystal with guests at one of its two boundaries, whose grains could part and slide, and then between perfect crystals as the clean one was. The guests are an ordered array, and not a random one. The dilute guest had no moment over 0.1 μB, so no cell has spin.", "tests": "On 15 ordered grain boundaries in 11 conductors, 25 Å of each crystal in the slab changed the resistance by at most 0.5%. Relaxing a region about 10 Å thicker around each of those boundaries changed its resistance by at most 2%. As a second code, SIESTA with TBtrans repeated 200 of our smaller ordered boundaries in PBEsol, on the same structures and by the same formula. Of those, 95 had a guest, and 183 were drawn at random. It gave no result on 2 more. Our DFT code's whole resistance differed from SIESTA's by a median 1.3%, and by at most 20%. In seven null tests, in which the guest was the host's own atom in a shaken supercell, the resistance came within 1.5% of the clean boundary's, and our margin for a real change is twice that. Without the refined run, what the guests add in the main method moved by a median 0.2% of the clean boundary's resistance, and by at most 3%, in 51 cells of 19 cases. A null test at copper's coherent twin was then 3.6% off, so without that run the margin is 7% at a boundary that reflects under a tenth.", "lab_check": "We found no usable measurement of what a known amount of an impurity adds to a boundary's resistance. On elemental metals' clean boundaries this method missed its lab check, as in earlier studies, since real polycrystals resisted up to several times as much.", "the_dilute_site": {"about": "In r²SCAN, PBEsol and RPBE, on r²SCAN's structures, scaled to each method's lattice, at a fixed length and at 0 K. A negative energy favours the boundary over the guest's lowest site in the bulk. In 20 tests, twice the area moved such an energy by about 0.04 eV on average (3 to 6% of the mean size), and by 0.2 eV at most. The lab check above isn't of these energies.", "sort": "in place of Cu", "distance_from_the_boundary's_plane_A": 0.01, "segregation_energy_eV": {"r²SCAN": -0.7, "PBEsol": -0.69, "RPBE": -0.39}}, "by_coverage": [{"guests_per_nm2": 1.26, "guests'_spacing_along_their_rows_and_between_those_A": [9.1, 8.7], "doubts": ["Some of these results are doubtful; see the notes after them."], "results": {"r²SCAN": {"specific_resistance_fOhm_m2": 0.406, "conductance_per_fOhm_m2": 0.7772, "perfect_crystal's_ballistic_conductance_per_fOhm_m2": 1.14, "percent_of_channels_reflected": 31.6, "program's_estimate_of_the_k_sum's_error_in_the_conductance_percent": 0.8}, "PBEsol": {"specific_resistance_fOhm_m2": 0.411, "conductance_per_fOhm_m2": 0.7757, "perfect_crystal's_ballistic_conductance_per_fOhm_m2": 1.14, "percent_of_channels_reflected": 31.9, "program's_estimate_of_the_k_sum's_error_in_the_conductance_percent": 0.8}, "LAK": {"specific_resistance_fOhm_m2": 0.406, "conductance_per_fOhm_m2": 0.7759, "perfect_crystal's_ballistic_conductance_per_fOhm_m2": 1.13, "percent_of_channels_reflected": 31.5, "program's_estimate_of_the_k_sum's_error_in_the_conductance_percent": 0.7}}, "clean_boundary's_specific_resistance_fOhm_m2": {"r²SCAN": 0.129, "PBEsol": 0.128, "LAK": 0.133}, "added_resistance_fOhm_m2": {"r²SCAN": 0.277, "PBEsol": 0.283, "LAK": 0.273}, "added_as_percent_of_the_clean": {"r²SCAN": 215, "PBEsol": 221, "LAK": 205}, "agreement": "All 3 methods with a value have it raise the resistance, by 205% to 221%.", "in_r²SCAN": {"guest's_neighbours_within_1.25_times_its_shortest_bonds_A": {"Cu": [2.62, 2.62, 2.67, 2.67, 2.67, 2.67, 2.83, 2.83, 2.88, 2.88, 2.88, 2.88, 2.92, 2.92]}, "widening_over_the_clean_boundary_A": -0.02, "grains'_slide_from_the_start_A": 0.0, "largest_change_in_a_distance_under_3.5_A_from_the_start_A": 0.03, "guest's_Bader_charge_e": 0.64}, "notes_on_the_results": {"doubts": ["In r²SCAN and PBEsol and LAK this cell or the clean one lacks the second, refined self-consistent run, so their difference is less sure."]}}, {"guests_per_nm2": 3.79, "guests'_spacing_along_their_rows_and_between_those_A": [3.6, 7.4], "doubts": ["Some of these results are doubtful; see the notes after them."], "results": {"r²SCAN": {"specific_resistance_fOhm_m2": 0.773, "conductance_per_fOhm_m2": 0.605, "perfect_crystal's_ballistic_conductance_per_fOhm_m2": 1.14, "percent_of_channels_reflected": 46.7, "program's_estimate_of_the_k_sum's_error_in_the_conductance_percent": 0.7}, "PBEsol": {"specific_resistance_fOhm_m2": 0.771, "conductance_per_fOhm_m2": 0.6064, "perfect_crystal's_ballistic_conductance_per_fOhm_m2": 1.14, "percent_of_channels_reflected": 46.8, "program's_estimate_of_the_k_sum's_error_in_the_conductance_percent": 0.7}, "LAK": {"specific_resistance_fOhm_m2": 0.783, "conductance_per_fOhm_m2": 0.6, "perfect_crystal's_ballistic_conductance_per_fOhm_m2": 1.13, "percent_of_channels_reflected": 47.0, "program's_estimate_of_the_k_sum's_error_in_the_conductance_percent": 0.8}}, "clean_boundary's_specific_resistance_fOhm_m2": {"r²SCAN": 0.129, "PBEsol": 0.128, "LAK": 0.133}, "added_resistance_fOhm_m2": {"r²SCAN": 0.644, "PBEsol": 0.643, "LAK": 0.65}, "added_as_percent_of_the_clean": {"r²SCAN": 499, "PBEsol": 503, "LAK": 488}, "agreement": "All 3 methods with a value have it raise the resistance, by 488% to 503%.", "in_r²SCAN": {"guest's_neighbours_within_1.25_times_its_shortest_bonds_A": {"Cu": [2.62, 2.62, 2.67, 2.67, 2.67, 2.67, 2.86, 2.86, 2.86, 2.86, 2.86, 2.86, 2.94, 2.94]}, "widening_over_the_clean_boundary_A": -0.01, "grains'_slide_from_the_start_A": 0.01, "largest_change_in_a_distance_under_3.5_A_from_the_start_A": 0.06, "guest's_Bader_charge_e": 0.7}, "notes_on_the_results": {"doubts": ["In r²SCAN and PBEsol and LAK this cell or the clean one lacks the second, refined self-consistent run, so their difference is less sure."]}}], "the_boundary": {"about": "In r²SCAN, for the clean boundary in the periodic bicrystal. A bond joins atoms within 3.05 Å. An atom is disturbed if its neighbours lie, as a root mean square, over a tenth of the shortest bond from their places in either grain.", "lattice_constants_A": [3.576, 3.576, 3.576], "energy_J_m2": 0.984, "excess_volume_A3_per_A2": 0.25, "repeat's_area_A2": 26.4, "the_boundary's_plane_is": "a mirror", "disturbed_atoms_per_nm2": 26.6, "net_bonds_missing_per_nm2": 11.4, "shortest_distances_A": {"bicrystal": {"Cu–Cu": 2.31}, "bulk": {"Cu–Cu": 2.53}}}, "structure_at_3.79_guests_per_nm2": {"guest's_place_among_the_atoms_between_counted_from_0": 21, "repeat_in_the_plane_A": [[3.5757, 0.0, 0.0], [-1.7878, 7.3714, 0.0]], "lower_crystal": {"fills_the_heights_below_A": 2.957, "vectors_A": [[-3.5757, 0.0, 0.0], [-1.7878, -7.3714, 0.0], [-1.7878, -1.7344, 0.4336]], "atoms_A": [["Cu", 0.003, 4.555, 5.776]]}, "atoms_between_A": [["Cu", 0.003, 0.22, 3.18], ["Cu", 0.003, 5.858, 3.609], ["Cu", 1.791, 4.128, 4.045], ["Cu", 0.003, 2.398, 4.473], ["Cu", 1.79, 0.655, 4.912], ["Cu", 1.79, 6.29, 5.355], ["Cu", 0.002, 4.562, 5.785], ["Cu", 1.79, 2.83, 6.208], ["Cu", 0.002, 1.1, 6.632], ["Cu", 0.002, 6.718, 7.084], ["Cu", 1.789, 4.973, 7.538], ["Cu", 0.002, 3.259, 7.949], ["Cu", 1.79, 1.561, 8.368], ["Cu", 1.789, 7.188, 8.761], ["Cu", 0.002, 5.357, 9.262], ["Cu", 1.79, 3.678, 9.83], ["Cu", 0.002, 2.058, 10.13], ["Cu", 1.79, 0.213, 10.44], ["Cu", 1.789, 5.85, 10.826], ["Cu", 1.789, 2.331, 11.984], ["Cu", 0.002, 0.579, 11.984], ["W", 0.002, 4.241, 11.984], ["Cu", 1.789, 5.85, 13.142], ["Cu", 1.789, 0.213, 13.528], ["Cu", 0.001, 2.058, 13.838], ["Cu", 1.789, 3.678, 14.138], ["Cu", 0.001, 5.357, 14.706], ["Cu", 1.789, 7.188, 15.207], ["Cu", 1.789, 1.561, 15.6], ["Cu", 0.001, 3.259, 16.019], ["Cu", 1.789, 4.973, 16.43], ["Cu", 0.002, 6.718, 16.884], ["Cu", 0.002, 1.101, 17.336], ["Cu", 1.79, 2.83, 17.76], ["Cu", 0.002, 4.563, 18.183], ["Cu", 1.79, 6.291, 18.613], ["Cu", 1.79, 0.656, 19.056], ["Cu", 0.002, 2.399, 19.495], ["Cu", 1.79, 4.128, 19.923], ["Cu", 0.003, 5.858, 20.358], ["Cu", 0.002, 0.22, 20.788]], "upper_crystal": {"fills_the_heights_above_A": 21.011, "vectors_A": [[3.5757, 0.0, 0.0], [1.7878, 7.3714, 0.0], [1.7878, 1.7344, 0.4336]], "atoms_A": [["Cu", 0.003, 4.555, 18.192]]}}, "run_times": ["r²SCAN relaxation between two leads, in our DFT code (73 atoms): 11 s on one H200.", "r²SCAN relaxation of a bicrystal and its third vector, in our DFT code (162 atoms): 13 s on one H100.", "r²SCAN relaxation of a bicrystal and its third vector, in our DFT code (162 atoms): 42 s on 32 vCPUs (AMD EPYC).", "r²SCAN relaxation between two leads, in our DFT code, 2 runs (73 to 219 atoms): 12 to 27 s each on one H100.", "r²SCAN transmission in our DFT code, 2 runs (111 to 333 atoms): 91 to 389 s each on one H100.", "PBEsol transmission in our DFT code, 3 runs (111 to 333 atoms): 68 to 316 s each on one H100.", "LAK transmission in our DFT code, 2 runs (111 to 333 atoms): 75 to 503 s each on one H100.", "r²SCAN relaxation of a bicrystal and its third vector, in our DFT code, 2 runs (54 atoms): 29 to 200 s each on 16 vCPUs (Intel Xeon, Intel Xeon 6975P-C).", "r²SCAN transmission in our DFT code (111 atoms): 1,566 s on 32 vCPUs (Intel Xeon).", "LAK transmission in our DFT code (111 atoms): 1,766 s on 32 vCPUs (Intel Xeon 6975P-C)."]}